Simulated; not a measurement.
{"fragment": "Rh(hfac)(CO)2", "formula": "RhC7HO4F6", "covered_by": "O*, 12 in the cell, or 7.6 a nm²", "abbreviations": {"hfac": "hexafluoroacetylacetonate, C5HO2F6"}, "face": "Rh(111)", "about": "Part of a network of reactions for the thermal atomic layer deposition of Rh on itself. The slab was cut from the crystal at rev-vdW-DF2's lattice (a = 3.811 Å), and is 6.6 Å thick, with its lowest 50% of atoms held. In rev-vdW-DF2's tests of this slab with Cl, CO and an adatom, a finer k-mesh than the energies' moved an energy of adsorption by up to 0.01 eV (0.6%), a wider cell (where the site was the same) by 0.04 eV (2.1%), and more held layers by 0.06 eV (3.0%), where the percentages are of those energies' mean size. The clean slab has no moment in rev-vdW-DF2, but r²SCAN+rVV10 has a magnetic state that is 3 meV an atom lower, which isn't used.", "method": "Plane-wave PAW DFT in our DFT code. rev-vdW-DF2 made the structures and vibrations, from starts that learned potentials proposed, and r²SCAN+rVV10, optB88-vdW and RPBE are single points on those structures. optB88-vdW is close kin to rev-vdW-DF2, so their agreement shows little. RPBE has no dispersion, so it binds large fragments too weakly, to the slab and to each other. A star marks what is adsorbed. Energies are electronic, with no zero-point energy unless they say so. PET-MAD ran with D3 dispersion. The slab is Rh100, with its lowest 50 atoms held, in a cell of 1.57 nm² by 25 Å, with a dipole correction. Its k-mesh is 2×2 shifted for structures and 3×3 for energies, which are extrapolated from a Gaussian smearing of 0.2 eV. Each energy had a search for lower electronic states. rev-vdW-DF2's also tested for a magnet, and the other methods have spin only where it found one. In a bond or a structure the slab's atoms are marked (s) and the layer's (l), and z is from the slab's highest atom under the layer alone. Atoms count as bonded within 1.22 times the sum of their covalent radii plus 0.1 Å, and hollows of different stacking aren't told apart. Wavenumbers are with the slab held still, so by the reduced mass the stretch of a bond to one of its atoms is too low, by up to about half where that atom is much the lighter. The layer is held still too, so the stretch of a heavy atom's bond to one of its light atoms can be several times too low. The layer's copies are spectators, and whatever the equation names is added to them. Every structure has that same count, which stay whole on the slab but are arranged anew, and its energy is taken against the layer alone, as its own search arranged it, which needn't be the lowest way. What is added can squeeze the spectators into the rest of a small cell, which can cost more than on a wide face at this coverage. Only a metal atom that is added, bare or in a complex, may bond to spectators, and not if one of its ligands is their like. Any other bond to one counts as another species, and so as another step. Whether such a layer would form, or last at a process's temperature, isn't tested here.", "the_layer_alone_in_rev-vdW-DF2": {"copies_by_their_bonds": {"O to 3 Rh": 12}}, "known_errors": ["Against 9 binding energies of H, O and small molecules on Ru, Rh and Ir, derived from measurements, the mean absolute error was 0.33 eV (29% of the mean size) in rev-vdW-DF2, 0.49 (43%) in r²SCAN+rVV10, 0.33 (29%) in optB88-vdW and 0.29 (25%) in RPBE. In rev-vdW-DF2, all of them were too strong. RPBE's error is mostly that of NH₃ and two alkanes, which it binds too weakly or not at all. In rev-vdW-DF2, 7 differences between them of over 0.2 eV (0.61 on average) were 25% off, and 100% had the right sign. So rev-vdW-DF2 missed our pass mark (0.2 eV and 25%, with differences under 50% off and 85% right in sign). Trends between faces are barely tested. No measured case had a halogen, a precursor or a large ligand, or was on Mo or a compound.", "In all 26 whole reactions that were checked against tabulated enthalpies (of metal halides, carbonyls and RuO₄), all four methods put the way from the gaseous precursor to the film too far uphill, by a mean 1.6 to 1.9 eV a molecule (47% to 57% of the mean size). Their spread doesn't show this error, and how it's shared among the steps is unknown.", "That check is of clean faces. Among spectators only two values were checked, water's binding among O on Ru and CO's barrier to burning among O on Rh (with 0.44 of a layer, against the measured 0.5), and the mean absolute error was 0.18 eV (20% of the mean size) in rev-vdW-DF2, 0.33 (37%) in r²SCAN+rVV10, 0.18 (21%) in optB88-vdW and 0.27 (30%) in RPBE. These are too few for a pass.", "A lower arrangement may exist. A fragment that is no step's reactant has seldom had such a start.", "Of 161 random states and tops on covered faces, a search twice as long from another seed found one lower by over 0.1 eV for 29 (18%), by 1.12 eV at most, and only a higher one for 25. It found one for 1 of the 2 that had none.", "In 14 random cases with no spin in the narrower cells, VASP's r²SCAN+rVV10 gave the saddles' heights over their two ends within 0.008 eV of this program's on average (1.0% of their mean size), and 0.04 eV at worst."], "search": "The learned potential PET-MAD relaxed 56 starts, and then 64 changes to the lowest. The starts brought the free molecule down onto the layer or into a hole in it, or took its poses from the clean face, so a lower form may lie behind a barrier. Another learned potential relaxed the lowest again. DFT relaxed 6 of the proposed structures.", "reaction": "Rh(hfac)(CO)2(g) → Rh(hfac)(CO)2*", "its_energy_eV": {"covered": {"rev-vdW-DF2": -1.91, "r²SCAN+rVV10": -2.48, "optB88-vdW": -2.07, "RPBE": 0.38, "range": "2.86 eV, 167% of their mean size (0.57 eV without RPBE)", "signs": "differ, but only by RPBE's"}, "clean": {"rev-vdW-DF2": -3.38, "r²SCAN+rVV10": -4.25, "optB88-vdW": -3.41, "RPBE": -0.41}}, "rise_from_the_clean_face_eV": {"rev-vdW-DF2": 1.47, "r²SCAN+rVV10": 1.78, "optB88-vdW": 1.34, "RPBE": 0.78, "range": "1.00 eV, 74% of their mean size (0.44 eV without RPBE)", "signs": "agree"}, "entrance": "PET-MAD pressed the molecule through the layer onto the slab and lifted it off in several ways, and DFT relaxed only the highest point of the lowest one or two, with the height of its centre held and springs that keep its bonds from stretching far, which can raise it. A point whose layer then moved by over 0.8 Å is passed over, so the easiest way in may be lower. It lay 3.5 Å from the slab, and at -0.48 eV against the free molecule in rev-vdW-DF2. So no clear barrier over the gas was seen, but the potential may hide one further in.", "in_rev-vdW-DF2": {"bonded": "Rh to 3 Rh; C to 1 Rh (×2)", "bonded_on_the_clean_face": "Rh to 3 Rh; C to 1 Rh (×5); O to 1 Rh", "bonds_to_the_slab_Å": {"Rh1–Rh(s)": [2.59, 2.71, 2.74], "C2–Rh(s)": [1.97], "C4–Rh(s)": [1.96]}, "own_bonds_Å": {"Rh1–C2": 2.04, "C2–O3": 1.17, "Rh1–C4": 2.04, "C4–O5": 1.17, "Rh1–O6": 2.05, "O6–C7": 1.27, "C7–C8": 1.4, "C8–C10": 1.39, "Rh1–O11": 2.06, "C10–O11": 1.28, "C10–C12": 1.55, "C12–F13": 1.34, "C12–F14": 1.35, "C12–F15": 1.35, "C7–C16": 1.55, "C16–F17": 1.35, "C16–F18": 1.36, "C16–F19": 1.33}, "bader_charge_e": -0.11, "bader_charges_e": {"Rh1": 0.68, "C2": 0.88, "O3": -1.05, "C4": 0.89, "O5": -1.03, "O6": -1.03, "C7": 0.81, "C8": 0.01, "C10": 0.79, "O11": -1.04, "C12": 1.79, "F13": -0.62, "F14": -0.62, "F15": -0.61, "C16": 1.8, "F17": -0.62, "F18": -0.61, "F19": -0.62}, "work_function_eV": {"the_layer_alone": 6.37, "with_it": 6.22}, "wavenumbers_cm-1": "25 33 39 47 48 62 69 81 88 88 104 124 138 167 174 221 228 236 240 252 258 312 343 374 389 392 402 448 462 482 489 495 500 511 575 579 661 692 720 741 798 812 931 1074 1082 1093 1121 1147 1158 1200 1274 1416 1517 1561 1862 1881 3141", "to_the_nearest_spectators_Å": ["O5–O(l) 2.79", "C7–O(l) 2.81", "F13–O(l) 2.99"], "structure_Å": "Rh1 0.00 0.00 2.09; C2 -1.35 -1.52 1.95; O3 -1.86 -2.15 2.79; C4 1.57 -1.30 1.99; O5 2.13 -1.79 2.89; O6 -1.51 0.96 3.08; C7 -1.41 2.11 3.61; C8 -0.25 2.88 3.81; H9 -0.35 3.85 4.28; C10 1.02 2.40 3.51; O11 1.35 1.32 2.91; C12 2.25 3.19 4.01; F13 3.25 3.18 3.12; F14 1.94 4.48 4.29; F15 2.69 2.62 5.15; C16 -2.73 2.66 4.20; F17 -2.86 3.98 3.93; F18 -2.70 2.52 5.55; F19 -3.80 2.01 3.73; Rh(s) -1.23 -1.22 0.01; Rh(s) 1.42 -1.14 0.04; Rh(s) 0.14 1.17 -0.22; O(l) 4.15 -2.72 1.20; O(l) -2.61 2.72 1.14; O(l) 5.48 2.78 1.16"}, "run_times": ["a search for a fragment's layers with the learned potential PET-MAD (133 atoms): 1,316 s on 16 vCPUs (AMD EPYC).", "anneals by molecular dynamics, and relaxations with a learned potential, and not DFT (112 atoms): 91 s on one shared H100.", "relaxations with a learned potential, and not DFT, 2 runs (112 to 131 atoms): 1 to 2 s each on one shared H100.", "rev-vdW-DF2 relaxation of a slab in our DFT code, 11 runs (112 to 131 atoms): 83 to 2,610 s each on 16 vCPUs (AMD EPYC, Intel Xeon).", "rev-vdW-DF2 single point on a slab in our DFT code, with a search for lower electronic states, 5 runs (112 to 131 atoms): 50 to 2,705 s each on 16 vCPUs (AMD EPYC, Intel Xeon).", "a search for a fragment's poses with the learned potential PET-MAD (119 atoms): 3,265 s on 16 vCPUs (Intel Xeon).", "a search for a fragment's poses among spectators with the learned potential PET-MAD (131 atoms): 2,274 s on 16 vCPUs (Intel Xeon).", "r²SCAN+rVV10 single point on a slab in our DFT code, with a search for lower electronic states, 3 runs (112 to 131 atoms): 305 to 717 s each on 16 vCPUs (AMD EPYC, Intel Xeon).", "optB88-vdW single point on a slab in our DFT code, with a search for lower electronic states, 3 runs (112 to 131 atoms): 109 to 168 s each on 16 vCPUs (AMD EPYC).", "RPBE single point on a slab in our DFT code, with a search for lower electronic states, 3 runs (112 to 131 atoms): 99 to 323 s each on 16 vCPUs (AMD EPYC, Intel Xeon).", "rev-vdW-DF2 force constants of an adsorbate by finite differences in our DFT code, 4 runs (131 atoms): 1,165 to 4,164 s each on 16 vCPUs (AMD EPYC, Intel Xeon).", "rev-vdW-DF2 relaxation with a molecule's height held in our DFT code, with the learned potential PET-MAD choosing the steps, 2 runs (131 atoms): 596 to 650 s each on 16 vCPUs (AMD EPYC, Intel Xeon)."]}